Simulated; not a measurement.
{"formula": "BaTeF6", "space_group": "C2/m", "property": "lattice thermal conductivity", "of": {"temperature_K": 300}, "method": {"name": "harmonic phonons by finite displacements in r²SCAN", "program": "Our DFT code for the forces and phonopy 4.13 for the interpolation, with our own scripts for the force constants and sums", "known_error": "In our tests of r²SCAN, 11 of 136 crystals with a measured structure had an imaginary mode, and in 7 crystals whose lowest mode was at 20i to 73i cm⁻¹, VASP's lay within 9 cm⁻¹ of it."}, "notes": ["Wavevectors q are in the reciprocal axes of the conventional cell.", "The values leave out spin–orbit coupling.", "The remaining notes are on the crystal's structure and ground state.", "The gap of a halide in r²SCAN is typically 25 to 35% too narrow, by our tests.", "With spin–orbit coupling a gap in r²SCAN is usually too narrow, so it needn't be nearer the real one than the gap without."], "caution": "The crystal's structure or ground state is in some doubt; see the notes after the results.", "values": {"conductivity_W_per_m_K": null}, "structure": {"cell": {"a": 11.41, "b": 6.616, "c": 6.585, "beta": 125.24}, "sites": [["Ba", "2a", 0, 0, 0], ["Te", "2d", 0, 0.5, 0.5], ["F", "4i", 0.2779, 0, 0.2476], ["F", "8j", 0.0151, 0.2776, 0.293]], "relaxed_in": "r²SCAN", "starting_structure": "a calculated one from the Alexandria database"}, "ground_state": {"method": "r²SCAN", "program": "our DFT code", "energy_above_hull_meV_per_atom": 149, "magnetic_order": "none"}, "notes_on_the_results": {"notes": ["No conductivity was calculated, since the Boltzmann equation needs every phonon to be real.", "There are imaginary modes at 6 of the 6 wavevectors that were calculated. The lowest calculated mode is 104i cm⁻¹ at the zone-boundary point q = (1, 0, 0). It has 94% of its kinetic energy on F. F moves furthest. So the crystal would distort at 0 K, unless zero-point motion prevents it. Heat can make such a structure stable, which harmonic phonons can't show.", "The remaining notes are on the crystal's structure and ground state.", "Started from a learned potential's guess instead, DFT relaxes the crystal into another form, with space group R-3m and 16.03 Å³ per atom, which is 43 meV per atom lower.", "The crystal lies 149 meV per atom above another structure of this formula, one built by analogy with a form of PbTeF₆, in space group P2_1/c.", "Another structure of this formula, a measured one (COD 1521201) in space group Fdd2, lies 147 meV per atom below the crystal."]}, "run_times": {"this_property": ["Our DFT code, r²SCAN single point, 69 runs: from 16 s (8 atoms, 48 k-points) to 51 s (16 atoms, 24 k-points) on 4 vCPUs (Intel Xeon), summing to 38 min.", "Our DFT code, r²SCAN DFPT permittivity and Born charges with their ground state (8 atoms, 48 k-points, further k-points of its own for the field's response): 5 s on 16 vCPUs (AMD EPYC).", "phonopy, phonon spectrum and thermal properties from given force constants (8 atoms): 3 s on 4 vCPUs (Intel Xeon).", "phonopy, phonon density of states from given force constants (8 atoms): 3 s on 4 vCPUs (Intel Xeon).", "Together these used 2.6 vCPU-hours."]}}